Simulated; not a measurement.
{"formula": "In2NpSbO8", "space_group": "Cmmm", "property": "effective masses", "method": {"name": "r²SCAN without spin–orbit coupling or phonons, as the bare bands' conductivity masses, averaged over each edge's carriers at 300 K", "program": "The DFT code and BoltzTraP2 26.3.1"}, "notes": ["A carrier's mass is the harmonic mean over directions.", "The distance to the next band is the least at one k-point, among the states within 0.1 eV of the edge.", "The masses are averaged over magnetic domains.", "The moments are held in their order, which a real crystal may have lost at 300 K. Another order, even of nearly the same energy, can halve or double a heavy mass.", "Values are capped at 50 mₑ. A heavier mass is only rough, and the interpolation's noise can make it far too light.", "In reality an actinide's 5f bands are much changed by spin–orbit coupling and by correlation, which are left out, so the figures for any edge that is made of them are only a rough guide.", "The remaining notes are on the crystal's structure and ground state.", "A partly filled 5f shell has several states in r²SCAN, and a calculation can end in one that is up to 0.1 eV per atom above the lowest, with another gap and another ranking of the magnetic orders.", "The ground state's moments on neptunium are the spins alone, without the orbital moments that spin–orbit coupling brings. The real moments on neptunium, and their order, may be quite different, or they may vanish.", "r²SCAN puts the filled 5f levels of neptunium too high and the empty ones too low, so the real gap may be much wider than r²SCAN's, as it was by 1.5 to 2 eV in our tests of three dioxides.", "With spin–orbit coupling a gap in r²SCAN is usually too narrow, so it needn't be nearer the real one than the gap without.", "r²SCAN can choose the wrong magnetic order, or give one to a crystal that really has none."], "caution": "Some of these results are doubtful; see the notes after them.", "structure": {"cell": {"a": 6.723, "b": 6.865, "c": 6.757}, "sites": [["In", "4k", 0, 0, 0.2624], ["Np", "2b", 0.5, 0, 0], ["Sb", "2c", 0.5, 0, 0.5], ["O", "4g", 0.1973, 0, 0], ["O", "4h", 0.2088, 0, 0.5], ["O", "8n", 0, 0.3136, 0.2695]], "relaxed_in": "r²SCAN", "starting_structure": "a calculated one from the Alexandria database"}, "values": {"electron_mass_mₑ": 2.2, "electron_masses_by_direction_mₑ": {"along a": 1.6, "along b": 1.8, "along c": 4.5}, "electron_density_of_states_mass_mₑ": 2.3, "effective_density_of_conduction_states_at_300_K_per_cm3": 9e+19, "distance_to_the_next_conduction_band_of_its_spin_eV": 0.17, "hole_mass_mₑ": 27, "hole_masses_by_direction_mₑ": {"along c": 16, "along a": 20, "along b": "over 50"}, "hole_density_of_states_mass_mₑ": 19, "effective_density_of_valence_states_at_300_K_per_cm3": 2.1e+21, "distance_to_the_next_valence_band_of_its_spin_eV": 0.47}, "ground_state": {"method": "r²SCAN", "program": "dft", "energy_above_hull_meV_per_atom": 37, "magnetic_order": "antiferromagnetic"}, "notes_on_the_results": {"notes": ["Holes: 16.4 mₑ along c, 20.1 along a and 1500 along b, with a harmonic mean of 26.9. Their density-of-states mass, with all bands and valleys, is 18.8 mₑ. At the edge's own wavevector, the next band of its spin lies 0.55 eV lower. Among the states within 0.1 eV of the edge, that vertical distance falls to about 0.47 eV.", "The gap of these bands, 1.16 eV, is well under HSE06's, 3.15, so their edges may be other states than the real ones, or have other shapes.", "The magnetic cell is twice as large as the crystal's primitive cell. That folds the bands, so the next band can be the same one, brought from another wavevector."], "on_the_method": {"known_error": "We have no test on magnets or on bands as narrow as its holes', whose masses depend strongly on the functional, and whose real carriers often hop as small polarons."}}, "run_times": {"this_property": ["r²SCAN single point with band energies, 6 runs (24 atoms, 128 k-points, spin-polarised): from 29 s (bands at 1 k-point) to 4.2 min (bands at 320 k-points) on 16 vCPUs (Intel Xeon), summing to 12 min.", "BoltzTraP2, band interpolation and Boltzmann transport (24 atoms, 10 bands, 265 irreducible k-points): 8 s on 4 vCPUs (AMD EPYC).", "Together these used 3.3 vCPU-hours."]}}